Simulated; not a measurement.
{"formula": "MnSc2UO8", "space_group": "Cmmm", "property": "magnetic ground state among collinear orders", "method": {"name": "r²SCAN+U (U = 1.7 eV on Mn and 1 eV on uranium)", "program": "dft", "known_error": "On oxides and halides with a U in our tests, it told rightly whether a magnet has a net moment or is an antiferromagnet in 158 of 184, missed measured ordered moments by 0.3 μB on average, and gave an order to 10 of 11 that really have none."}, "notes": ["The moments are spins alone, and a site's is that within a sphere whose radius is about 0.4 of its atom's shortest bond.", "The values with spin–orbit coupling rest on a further run, with no atom moved and the spins started along c. All the others leave it out.", "In our tests on oxides, the gap in r²SCAN with a U missed measured ones by 0.5 eV on average, and was about as often too wide as too narrow.", "With spin–orbit coupling a gap in r²SCAN+U is usually too narrow, so it needn't be nearer the real one than the gap without."], "caution": "Some of these results are doubtful; see the notes after them.", "values": {"magnetic_order": "antiferromagnetic", "kind_of_order_is_decided_in_this_method": true, "net_moment_μB_per_formula_unit": 0.0, "site_moments_μB": {"Mn": [2.62, -2.62]}, "with_spin_orbit": {"sizes_of_spin_moments_μB": {"Mn": 2.62}}, "without_it_on_the_same_k_points": {"sizes_of_spin_moments_μB": {"Mn": 2.62}}, "list_of_orders": [{"order": "the ground state's order (spins opposed in half of the Mn–Mn pairs at 4.74 Å and none at 6.36 Å)", "energy_meV_per_magnetic_atom": -1.6}, {"order": "spins opposed in all of the Mn–Mn pairs at 4.74 Å and none at 6.36 Å", "energy_meV_per_magnetic_atom": -0.6}, {"order": "parallel spins", "energy_meV_per_magnetic_atom": 0}, {"order": "spins opposed in half of the Mn–Mn pairs at 4.74 Å and all at 6.36 Å", "energy_meV_per_magnetic_atom": 0.6}]}, "structure": {"cell": {"a": 6.606, "b": 6.807, "c": 6.357}, "sites": [["Mn", "2a", 0, 0, 0], ["Sc", "4l", 0, 0.5, 0.2308], ["U", "2d", 0, 0, 0.5], ["O", "4g", 0.2874, 0, 0], ["O", "4h", 0.3053, 0, 0.5], ["O", "8n", 0, 0.1851, 0.2325]], "relaxed_in": "r²SCAN+U (U = 1.7 eV on Mn and 1 eV on uranium)", "starting_structure": "a calculated one from the Alexandria database"}, "ground_state": {"method": "r²SCAN+U", "program": "dft", "energy_above_hull_meV_per_atom": 64}, "notes_on_the_results": {"notes": ["By their coarse meshes of k-points, the list's energies can be several meV off.", "Spins are opposed in half of the Mn–Mn pairs at 4.74 Å and in none at 6.36 Å. The spins form alternating (110) layers, 4.7 Å apart.", "This is the lowest state found from seven collinear starts. The list's distances and energies, per Mn, are from rougher runs with fewer k-points, on the structure relaxed from parallel spins. With the full k-points, and relaxed only where that promised a gain, this state lies 1.6 meV per Mn below parallel spins. Relaxing this order promised next to no gain, so its structure is the one to which the parallel start relaxed. The list leaves out further states, from +1.7 up."]}}